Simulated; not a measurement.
{"formula": "La3Rh2PdIn3", "space_group": "P-62m", "property": "relaxed structure and formation energy", "method": {"name": "r²SCAN", "program": "dft", "known_error": "On alloys and other crystals with few anions or none in our tests, it missed measured formation enthalpies by 0.05 eV per atom and volumes by 1.5% on average. Its competing phases and elements may have used any of our builds. Put on one zero, their energies agreed within 0.13 meV per atom in nine of ten, but about one magnetic run in fifty ended in another state."}, "notes": ["A learned potential took the relaxation's first steps, and DFT finished it. No distortion of lower symmetry was looked for, except any that an order of spins or orbitals brings, so the crystal may be unstable against one.", "The hull is built from a list of measured and predicted phases of these elements, in the same method. Most of those were relaxed by a learned potential and then loosely by DFT, which in a few left the potential's cell as it was.", "In our tests the cohesive energies of 22 transition metals missed by 0.4 eV per atom on average, and a compound carries its elements' errors in proportion.", "The states at the Fermi level are averaged over about 0.1 eV.", "Our list of phases has no other structure of this formula, so none was compared."], "structure": {"cell": {"a": 7.673, "c": 4.146}, "sites": [["La", "3f", 0.4176, 0, 0], ["Rh", "2d", "1/3", "2/3", 0.5], ["Pd", "1a", 0, 0, 0], ["In", "3g", 0.7532, 0, 0.5]], "relaxed_in": "r²SCAN", "before_relaxation": {"source": "a calculated one from the Open Quantum Materials Database", "space_group": "P-62m", "cell": {"a": 7.708, "c": 4.161}, "sites": [["La", "3f", 0.4164, 0, 0], ["Rh", "2d", "1/3", "2/3", 0.5], ["Pd", "1a", 0, 0, 0], ["In", "3g", 0.7514, 0, 0.5]]}}, "values": {"formation_energy_eV_per_atom": -0.839, "energy_above_hull_meV_per_atom": 6, "cohesive_energy_eV_per_atom": 4.61, "band_gap_eV": 0.0, "states_at_fermi_level_per_eV_per_atom": 0.56, "unenhanced_sommerfeld_coefficient_mJ_per_K2_per_mol_of_atoms": 1.31, "density_g_per_cm3": 8.43, "volume_Å3_per_atom": 23.49, "magnetic_order": "none", "dimensions_of_bonding": 3, "is_polar": false, "nearest_neighbours_Å": {"Pd–In": 2.81, "Rh–In": 2.95, "La–Rh": 3.1}, "neighbours": {"La": "4 Rh at 3.10 Å, 1 Pd at 3.20 Å, 6 In (2 at 3.31 and 4 at 3.48 Å) and 4 La at 3.99 Å", "Rh": "3 In at 2.95 Å and 6 La at 3.10 Å", "Pd": "6 In at 2.81 Å and 3 La at 3.20 Å", "In": "2 Pd at 2.81 Å, 2 Rh at 2.95 Å, 2 In at 3.28 Å and 6 La (2 at 3.31 and 4 at 3.48 Å)"}, "lowest_mixture_of_other_formulas": [{"formula": "LaRhIn", "space_group": "Pnma", "share_of_atoms": 0.667, "formation_energy_eV_per_atom": -0.824, "structure_is_by_analogy": true}, {"formula": "LaPdIn", "space_group": "P-62m", "share_of_atoms": 0.333, "formation_energy_eV_per_atom": -0.886, "structure_is_from": "OQMD"}], "energy_above_that_mixture_meV_per_atom": 6}, "notes_on_the_results": {"notes": ["The formation energy is relative to double hcp La, fcc Rh, fcc Pd (ferromagnetic in r²SCAN, unlike the real metal; the moments lower that metal by about 10 meV per Pd atom) and tetragonal In.", "No lower state came from starting with parallel or opposed spins."]}, "run_times": {"relaxation_and_ground_state": ["The learned potential PET-MAD, first guess at the structure, which DFT may not use (9 atoms): 12 s on 4 vCPUs (Intel Xeon).", "r²SCAN single point, 10 runs (9 atoms): from 12 s (225 k-points, light settings) to 37 s (225 k-points, spin-polarised, light settings) on 4 vCPUs (AMD EPYC), summing to 3.4 min.", "r²SCAN single point, 4 runs (18 atoms, spin-polarised, light settings): from 21 s (5×5×5 k-mesh) to 41 s (180 k-points) on 16 vCPUs (AMD EPYC), summing to 2.0 min.", "r²SCAN relaxation (9 atoms, 225 k-points, 5 steps): 28 s on 4 vCPUs (AMD EPYC).", "r²SCAN single point with band energies (9 atoms, 250 k-points, bands at 120 k-points): 15 s on 16 vCPUs (AMD EPYC).", "Together these used 52 vCPU-minutes."]}}